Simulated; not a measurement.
{"formula": "K2ZnSn2Se6", "space_group": "P4/ncc", "property": "Bader charges", "method": {"name": "r²SCAN+rVV10, with Bader's analysis of the density", "program": "our DFT code", "known_error": "In our tests on over 100 crystals, our DFT code's and VASP's mean charges of an element differed by 0.01 e in the median, and by about 0.3 e at most, in perchlorates, where our DFT code's match a calculation with all the electrons."}, "notes": ["Sites are numbered by element in the order of the structure's list, and are given only where an element's atoms differ by 0.05 e or more.", "A Bader charge is not an oxidation state: in a salt it's usually smaller, and in an alloy it also counts how the atoms share the space.", "Our own script averages the atoms' charges, and gives any maximum of the density on a bond between two like atoms of a non-metal or metalloid to those atoms.", "The values leave out spin–orbit coupling.", "The remaining notes are on the crystal's structure and ground state.", "The gap in r²SCAN+rVV10 is typically 20 to 30% too narrow, by our tests."], "values": {"mean_charges_e": {"K": 0.82, "Zn": 0.8, "Sn": 1.29, "Se": -0.84}, "charges_of_unlike_sites_e": {"Se1": -0.78, "Se2": -0.87}, "mean_basin_volumes_Å3": {"K": 21.2, "Zn": 14.5, "Sn": 20.2, "Se": 36.9}}, "structure": {"origin_choice": 2, "cell": {"a": 8.144, "c": 19.582}, "sites": [["K", "4c", 0.25, 0.25, 0.0242], ["K", "4c", 0.25, 0.25, 0.324], ["Zn", "4b", 0.75, 0.25, 0], ["Sn", "8e", 0.75, 0.25, 0.1613], ["Se", "8f", 0.0838, 0.9162, 0.25], ["Se", "16g", 0.0701, 0.5924, 0.0806]], "relaxed_in": "r²SCAN+rVV10", "starting_structure": "a measured one from the Crystallography Open Database"}, "ground_state": {"method": "r²SCAN+rVV10", "program": "our DFT code", "energy_above_hull_meV_per_atom": 0, "magnetic_order": "none"}, "run_times": {"this_property": ["Our DFT code, r²SCAN+rVV10 single point with Bader charges (44 atoms, 32 k-points): 77 s on 16 vCPUs (Intel Xeon)."]}}